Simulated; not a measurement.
{"title": "A matched pair for the selective deposition of HfO₂: Hf(NO₃)₄, with BuSH as the inhibitor, on Cu(111) and on SiO₂", "precursor": "Hf(NO₃)₄ [tetrakis(nitrato)hafnium]", "inhibitor": "BuSH [butanethiol]", "co-reactant": "H₂O [water]", "series": ["Selective deposition: each precursor, after BuSH [butanethiol], on two surfaces. The first is bare Cu(111), and the second is amorphous SiO₂ with 4.1 OH per nm²", "Selective deposition: Hf(NO₃)₄ [tetrakis(nitrato)hafnium], after each inhibitor, on two surfaces. The first is bare Cu(111), and the second is amorphous SiO₂ with 4.1 OH per nm²"], "method": "Plane-wave PAW DFT, on periodic slabs. Learned potentials quenched any glass and proposed the poses and paths, and r²SCAN+rVV10 refined the lowest, so it gives the structures, bond lengths and charges. The other functionals' energies are single points on those structures, with hybrids only where the slab has a gap. A lower pose or path may exist, and only a few sorts of first reaction were searched. On a layer those were up to three sorts at what is left of the surface, and one attack on the inhibitor.", "known_errors": "Such calculations failed our test of whether they predict a measured selectivity. A kinetic rule, which we fixed beforehand, turned their energies into a call of growth on one surface, on the other, or with no selectivity. It was right for 22 of 50 published cases (44%), where always saying “no selectivity” is right for 25. Of the 25 selective cases it got 6 and had 3 backwards, and it called 9 of the other 25 selective. Where all the functionals agreed it was right for 19 of 38. On 24 further cases it got 11, as does that same guess. This tests the slabs, the energies and that rule together, and says nothing of any one energy's accuracy. The simpler comparisons of rates that are given here weren't tested themselves, and neither they nor the methods' agreement should be read as a forecast of whether or where a film grows. Each surface is one small, ideal patch, which is taken to stay as it is. A rate is that of the most reactive site that was found, however scarce, so a face with few such sites can seem as reactive as one with many. Steps, grain boundaries, dirt, later reactions, the precursor's decomposition in the gas and the growth of nuclei are left out, so a ratio of first steps' rates isn't a film's selectivity. This method's transition states missed our check against measurements: r²SCAN+rVV10 put 18 of 19, mostly of small molecules on silicon and metals, lower against the gas than experiments do, and was off by 0.38 eV on average (76% of their mean size, or 3.7 decades in a rate at 250 °C), and rev-vdW-DF2 by 0.30 eV (59%). A second check judged r²SCAN+rVV10's mean errors by pass marks that we fixed beforehand. Its measurements are mostly of small molecules, and its desorptions mostly of weakly bound ones, near 200 K. The 55 free-energy barriers to desorption from metals were 22% off, mostly too high, which passes, but is no better than guessing one value for all (rev-vdW-DF2 was 30% off, mostly too low, and misses). Without Au and Ag r²SCAN+rVV10's error is 32%, which would miss. The 31 on bare oxides and graphite were 18% off, which passes (rev-vdW-DF2 was 29% off, and misses). The 20 prefactors of desorption were 1.5 decades off, mostly too high, which only just passes, but is no better than guessing one value for all. The 16 free-energy barriers to a first reaction on metals were 26% off, mostly too low, which misses (rev-vdW-DF2 was 26% off, mostly too low, and misses). The 14 free-energy barriers to a layer's decomposition on metals were 51% off, mostly too high, which misses, and is no better than guessing one value for all (rev-vdW-DF2 was 50% off, and misses). The worst was four times too high, in a perfect layer that left its fragments no free site, and 3 more layers gave no value. The 10 chances that a precursor reacts at a collision were 4.2 decades off, too high in 8, which misses, and is no better than guessing one value for all (rev-vdW-DF2 was 4.0 decades off, too high in 8, and misses). About half of those references are our estimates from the dose that saturates a face, whereas the calculation is for its best site. The 12 chances that H₂ or CH₄ reacts at a collision with a metal were 1.6 decades off, too high in 12, which passes (rev-vdW-DF2 was 1.0 decades off, too high in 10, and passes). The 43 full layers' densities were 27% off, which misses. On metals the outcome was right for 42 of 43 molecules that react on heating, and 18 of 27 that leave whole, which misses. Another 5 of its slowest cases hadn't ended. No rate was checked for a precursor of Mo, Ru or Hf, on a native oxide, or for any precursor on a layer. The SiO₂ slab isn't in its lowest form. The values here count from the slab as it was prepared, unless they say otherwise.", "definitions": "Energies are electronic ones, in eV, with no zero-point term. A binding energy, a top and a reaction energy count from the surface and the molecule apart, and are negative where they lie lower. A reaction's top is its highest saddle, or what stands in for one, and its products may lie higher still. Its barrier is that top above the whole molecule's bound state, as it's given. No barrier was searched between that state and the gas or a path's start, so the desorption barrier is taken as the binding's size. A reaction's values are those of the site where its path was followed, and its product may lie lower at another. A table of the fastest reaction's rates takes each method's own fastest at each temperature. But on a layer each reaction's way in from the gas was followed too, and gives the top where it's the harder step. A layer's loss counts from the intact layer, with any co-reactant apart. It's that of one of the better-held molecules, so a weaker one may go sooner, and the last ones later. A method that has no value for it is given r²SCAN+rVV10's in the fates. Those and the uptakes are a freshly dosed layer's, before any co-reactant. A star marks what is bound to the surface, and ·H a molecule or ligand that has taken up a hydrogen.", "rates": {"about": "Rates are by transition-state theory, from each named method's energies on r²SCAN+rVV10's structures, with a value for each temperature. The spread is the range of the methods' logarithms. rev-vdW-DF2 and optB88-vdW are close kin, so their agreement shows little. Gases are ideal, with their translation, rigid rotation, symmetry number and spin. Calculated vibrations are r²SCAN+rVV10's harmonic ones, of the whole molecule and of the surface's light atoms that it engages. A small imaginary one counts as real, and any under 50 cm⁻¹ is raised to that. Estimated vibrations come from a rule of ours, which turns a gas's rigid motions into soft vibrations and is fitted to calculated ones, so their prefactors are only typical ones. On 919 calculated states, most of them outside that fit, it misses the free energy's thermal part by 12% on average (about 13-fold in a rate at 280 °C), and by far more with bulky ligands, so it's shifted to match a like calculated state where there is one. For a bulky precursor that is bonded or reacting on an insulator's layer, that shift instead comes from fits of ours to how tightly its structure is held, made on about 4,000 calculated states. With each face left out in turn, they miss those states' thermal part by 5% on average (about threefold in a rate at 250 °C). They're less sure in the most crowded states, and at a top that is no saddle. On a conductor's layer the same fits are used, and are less sure, since they were made on insulators. They're corrected there by half of their mean miss on the clean face, for that precursor or else for others. Every site is taken to cover 0.2 nm², to match the calculated one, to ignore its neighbours and to trap each molecule that strikes it while it's empty. Desorption follows from that by detailed balance. “At once” marks a constant over kT/h, about 10¹³ s⁻¹, where this theory fails and no spread is given. A reaction's rate is how fast an unreacted site is converted for good, if that were its only reaction. A product can fall back until its by-product leaves, or until a further step uses it up, which is assumed to take a second. Only the time that a site spends unreacted is counted, so a rate can exceed that step's. A reaction with no barrier, whose product lies below the bound molecule, is taken straight from the gas, with no wait as that molecule, so its rate is an upper limit. A layer's group that leaves as a molecule counts as lost only once it's in the gas. An H atom that splits off an arriving molecule on a metal is assumed not to return. The rate includes the wait for a molecule, so it can't exceed the collisions, and methods that all reach that limit may still differ on the barrier. Tunnelling, other conformers and a weakly bound molecule's free gliding are left out, so the spread isn't the whole error. These are single steps on an ideal face, and not rates of growth.", "celsius": [150, 250, 350], "pressures_Pa": {"precursor": 10, "inhibitor": 100, "co-reactant": 100}}, "surfaces": {"Cu(111)": {"is": "bare Cu(111)", "work_function_eV": {"r²SCAN+rVV10": 4.93}}, "SiO₂": {"is": "amorphous SiO₂ with 4.1 OH per nm²", "note": "This is one patch of 1.5 nm² of one glass, whose sites differ from each other and from other patches'. It has strained small rings, and hollows about 5 Å deep.", "slab's_band_edges_from_the_vacuum_eV": {"r²SCAN+rVV10": {"highest_filled": -8.15, "lowest_empty": -1.93}, "HSE06-D3(BJ)": {"highest_filled": -9.09, "lowest_empty": -1.75}}}}, "precursor_on_the_clean_surfaces": {"Cu(111)": {"cell": "0.88 nm², 64 atoms before the gas, 4×4 k-points and 540 eV", "doubts": ["Some of these results are doubtful; see the notes after them."], "whole_molecule": {"held_by": "5 bonds between its O and the face's Cu", "shortest_distances_Å": {"its O to the face's Cu": 1.96}, "its_most_stretched_bond": "N–O, by 22%", "bader_charge_of_the_bound_molecule_e": -1.46, "binding_energy_eV": {"r²SCAN+rVV10": -1.46, "rev-vdW-DF2": -0.7, "optB88-vdW": -1.02, "spread": "0.76 eV (52%)"}, "vibrations": "calculated", "desorption": {"log10_prefactor_per_second_at_250_C": 18.3, "log10_rate_constant_per_second": {"r²SCAN+rVV10": [1.0, 4.4, 6.6], "rev-vdW-DF2": [10.1, 11.7, 12.8], "optB88-vdW": [6.3, 8.6, 10.2], "spread": [9.1, 7.3, 6.2]}}}, "fastest_reaction_by_r²SCAN+rVV10_at_250_C": {"equation": "Hf(NO₃)₄ → HfN₄O₁₂*, with its ring open", "doubts": ["Some of these results are doubtful; see the notes after them."], "sort": "scission of its N–O bond", "bader_charge_of_the_gas's_atoms_at_its_end_e": -1.49, "reaction_energy_eV": {"r²SCAN+rVV10": -3.5, "rev-vdW-DF2": -2.69, "optB88-vdW": -3.04, "spread": "0.81 eV (23%)"}, "vibrations": "calculated", "notes_on_the_results": {"doubts": ["No barrier was found on the path to its product, so its rate is an upper limit.", "Its reaction energy is that of a lower form of the product, to which no way was calculated."]}}, "notes_on_the_results": {"doubts": ["The bound molecule has a bond far longer than in the gas (N–O, by 22%), so it's only loosely called whole."]}}, "SiO₂": {"cell": "1.45 nm², 101 atoms before the gas, 1×1 k-points and 540 eV", "whole_molecule": {"held_by": "1 bond between its Hf and the face's O and 2 hydrogen bonds between its O and the face's H", "shortest_distances_Å": {"its Hf to the face's O": 2.3, "its O to the face's H": 1.88}, "its_most_stretched_bond": "Hf–O, by 8%", "bader_charge_of_the_bound_molecule_e": -0.08, "binding_energy_eV": {"r²SCAN+rVV10": -1.58, "rev-vdW-DF2": -1.32, "optB88-vdW": -1.7, "HSE06-D3(BJ)": -1.44, "ωB97M-V": -1.6, "spread": "0.38 eV (24%)"}, "vibrations": "calculated", "desorption": {"log10_prefactor_per_second_at_250_C": 20.7, "log10_rate_constant_per_second": {"r²SCAN+rVV10": [3.1, 6.4, 8.7], "rev-vdW-DF2": [6.2, 9.0, 10.8], "optB88-vdW": [1.6, 5.3, 7.7], "HSE06-D3(BJ)": [4.7, 7.8, 9.8], "ωB97M-V": [2.8, 6.3, 8.6], "spread": [4.6, 3.7, 3.1]}}}, "fastest_reaction_by_r²SCAN+rVV10_at_250_C": {"equation": "O–H* + Hf(NO₃)₄ → O–Hf(NO₃)₃* + HNO₃", "sort": "exchange of its NO₃ with the face's O–H", "lengths_at_its_top_Å": {"O–H, parting": 0.97, "H–O, forming": 2.13, "Hf–O, forming": 2.3}, "reaction_energy_with_the_by_product_in_the_gas_eV": {"r²SCAN+rVV10": -0.33, "rev-vdW-DF2": -0.19, "optB88-vdW": -0.35, "HSE06-D3(BJ)": -0.32, "ωB97M-V": -0.33, "spread": "0.16 eV (48%)"}, "the_same_with_the_product_settled_to_a_lower_form_which_the_rates_do_not_use_eV": {"r²SCAN+rVV10": -0.5, "rev-vdW-DF2": -0.39, "optB88-vdW": -0.57, "HSE06-D3(BJ)": -0.51, "ωB97M-V": -0.5, "spread": "0.18 eV (36%)"}, "desorption_barrier_of_the_by_product_eV": {"r²SCAN+rVV10": 0.69, "rev-vdW-DF2": 0.54, "optB88-vdW": 0.64, "HSE06-D3(BJ)": 0.54, "ωB97M-V": 0.65, "spread": "0.15 eV (22%)"}, "vibrations": "calculated", "log10_prefactor_per_second_at_250_C": 14.6}}}, "inhibitor_on_the_clean_surfaces": {"Cu(111)": {"cell": "0.88 nm², 64 atoms before the gas, 4×4 k-points and 510 eV", "whole_molecule": {"held_by": "1 bond between its S and the face's Cu", "shortest_distances_Å": {"its S to the face's Cu": 2.34}, "bader_charge_of_the_bound_molecule_e": 0.05, "binding_energy_eV": {"r²SCAN+rVV10": -1.14, "rev-vdW-DF2": -0.9, "optB88-vdW": -1.0, "spread": "0.24 eV (21%)"}, "vibrations": "calculated", "desorption": {"log10_prefactor_per_second_at_250_C": 17.3, "log10_rate_constant_per_second": {"r²SCAN+rVV10": [4.6, 7.0, 8.7], "rev-vdW-DF2": [7.4, 9.3, 10.6], "optB88-vdW": [6.3, 8.4, 9.9], "spread": [2.8, 2.3, 1.9]}}}, "fastest_reaction_by_r²SCAN+rVV10_at_250_C": {"equation": "BuSH → SBu* + H*, by S–H scission", "doubts": ["Some of these results are doubtful; see the notes after them."], "sort": "scission of its S–H bond", "lengths_at_its_top_Å": {"S–H, parting": 1.67}, "bader_charge_of_the_gas's_atoms_at_its_end_e": -0.68, "vibrations": "calculated", "log10_prefactor_per_second_at_250_C": 13.1, "notes_on_the_results": {"doubts": ["Its reaction energy is that of a lower form of the product, to which no way was calculated."]}}, "other_reactions": [{"equation": "BuSH → SH* + C₄H₉*", "doubts": ["Some of these results are doubtful; see the notes after them."], "notes_on_the_results": {"doubts": ["At 250 °C its product mostly falls back.", "Its reaction energy is that of a lower form of the product, to which no way was calculated."]}}]}, "SiO₂": {"cell": "1.45 nm², 101 atoms before the gas, 1×1 k-points and 540 eV", "whole_molecule": {"held_by": "2 hydrogen bonds between its S and the face's H", "shortest_distances_Å": {"its S to the face's H": 2.17}, "bader_charge_of_the_bound_molecule_e": 0.09, "binding_energy_eV": {"r²SCAN+rVV10": -0.94, "rev-vdW-DF2": -0.9, "optB88-vdW": -1.14, "HSE06-D3(BJ)": -1.03, "ωB97M-V": -0.94, "spread": "0.24 eV (26%)"}, "vibrations": "calculated", "desorption": {"log10_prefactor_per_second_at_250_C": 17.4, "log10_rate_constant_per_second": {"r²SCAN+rVV10": [7.6, 9.5, 10.8], "rev-vdW-DF2": [8.1, 9.9, 11.1], "optB88-vdW": [5.2, 7.5, 9.1], "HSE06-D3(BJ)": [6.5, 8.6, 10.0], "ωB97M-V": [7.6, 9.5, 10.8], "spread": [2.9, 2.4, 2.0]}}}, "fastest_reaction_by_r²SCAN+rVV10_at_250_C": {"equation": "OH* + BuSH → SBu* + H₂O", "sort": "condensation of its S–H with the face's O–H group", "lengths_at_its_top_Å": {"S–H, parting": 1.68, "Si–O, parting": 1.74, "H–O, forming": 1.16, "Si–S, forming": 2.47}, "desorption_barrier_of_the_by_product_eV": {"r²SCAN+rVV10": 0.2, "rev-vdW-DF2": 0.06, "optB88-vdW": 0.13, "HSE06-D3(BJ)": 0.06, "ωB97M-V": 0.17, "spread": "0.14 eV (70%)"}, "vibrations": "calculated", "log10_prefactor_per_second_at_250_C": 11.9}, "other_reactions": [{"equation": "BuSH → SBu* + H*, by S–H scission, opening one of the face's Si–O bonds", "notes_on_the_results": {"doubts": ["At 250 °C its product mostly falls back.", "A path with a saddle 0.12 eV lower was passed over, for its poorer product or its other stages."]}}]}}, "inhibitor_layers": {"Cu(111)": {"form": "a layer of C₄H₉S from BuSH, held by S–Cu bonds (BuSH → C₄H₉S* + ½ H₂)", "molecules_in_the_cell": 9, "molecules_per_nm2": 6.1, "height_Å": 7.9, "bonds_to_the_face": {"S–Cu": {"for_each_molecule": 3.0, "mean_Å": 2.31}}, "share_of_the_face_hidden_from_above": 0.97, "widest_opening_from_above_Å": 0.4, "widest_opening_with_one_missing_Å": 2.2, "energy_of_adding_the_first_eV": {"r²SCAN+rVV10": -1.59, "rev-vdW-DF2": -1.2, "optB88-vdW": -1.23, "spread": "0.39 eV (25%)"}, "loss_by_heat": {"equation": "C₄H₉S* → C₄H₉* + S*", "doubts": ["Some of these results are doubtful; see the notes after them."], "reaction_energy_eV": {"r²SCAN+rVV10": 1.39, "rev-vdW-DF2": 1.29, "optB88-vdW": 1.25, "spread": "0.14 eV (10%)"}, "vibrations": "calculated and estimated", "log10_rate_of_crossing_its_top_per_molecule_per_second": {"r²SCAN+rVV10": [-5.1, -1.6, 0.7], "rev-vdW-DF2": [-3.7, -0.5, 1.7], "optB88-vdW": [-3.4, -0.3, 1.9], "spread": [1.7, 1.3, 1.2]}, "notes_on_the_results": {"doubts": ["By r²SCAN+rVV10 at 250 °C its product mostly falls back, so its rate of crossing is an upper limit on its decomposing by this path.", "In C₄H₉S* → C₄H₉* + S* nothing was followed to the gas. Its products lie where the path ended, which may be far above their lowest places. So the molecule may decompose nearly as fast as it crosses that top."]}}, "loss_by_H₂O": {"equation": "C₄H₉S* + H₂O → BuSH + OH*", "doubts": ["Some of these results are doubtful; see the notes after them."], "reaction_energy_with_the_by_product_in_the_gas_eV": {"r²SCAN+rVV10": 1.75, "rev-vdW-DF2": 1.65, "optB88-vdW": 1.76, "spread": "0.11 eV (6%)"}, "the_same_with_the_product_settled_to_a_lower_form_which_the_rates_do_not_use_eV": {"r²SCAN+rVV10": 1.51, "rev-vdW-DF2": 1.42, "optB88-vdW": 1.52, "spread": "0.10 eV (7%)"}, "vibrations": "calculated", "notes_on_the_results": {"doubts": ["A stretch of its way has no located saddle, and a higher one may lie there.", "This is of H₂O's binding. No bound state of the whole molecule was found."]}}}, "SiO₂": {"form": "a layer of C₄H₉S from BuSH, held by S–Si bonds, in place of some of the face's OH (BuSH + OH* → C₄H₉S* + H₂O)", "molecules_in_the_cell": 5, "molecules_per_nm2": 3.4, "height_Å": 3.5, "bonds_to_the_face": {"S–Si": {"for_each_molecule": 1.0, "mean_Å": 2.11}}, "share_of_the_face_hidden_from_above": 0.94, "widest_opening_from_above_Å": 1.6, "widest_opening_with_one_missing_Å": 2.4, "face's_protons_left_in_the_cell": {"O–H": 1}, "energy_of_adding_the_first_eV": {"r²SCAN+rVV10": 0.24, "rev-vdW-DF2": 0.19, "optB88-vdW": 0.06, "HSE06-D3(BJ)": 0.06, "ωB97M-V": 0.2, "spread": "0.18 eV (75%)"}, "notes_on_the_results": {"doubts": ["By r²SCAN+rVV10 this form wouldn't be taken up in 100 s at 100 Pa and then stay for a second, between 100 and 300 °C, so the layer may not form.", "At 200 °C, with the inhibitor at 100 Pa and what it gives off at 0.1 Pa, this layer's free energy is about 1.7 eV a cell above that of the clean face, by r²SCAN+rVV10 and a lone molecule's thermal terms. So it would fill only with more of the inhibitor, or less of that gas."]}}}, "precursor_on_a_full_layer": {"Cu(111)": {"note": "These take the layer as given, though r²SCAN+rVV10 doesn't show it to stay at 350 °C.", "cell": "1.48 nm², with 234 atoms in the slab and its layer, 2×2 k-points and a cutoff of 540 eV", "whole_molecule": {"held_by": "no bond or hydrogen bond, going by distances", "shortest_distances_Å": {"its O to an inhibitor's H": 2.61}, "height_of_its_Hf_above_the_undisturbed_layer's_highest_heavy_atom_Å": 4.0, "bader_charge_of_the_bound_molecule_e": -0.33, "binding_energy_eV": {"r²SCAN+rVV10": -0.66, "rev-vdW-DF2": -0.67, "optB88-vdW": -0.9, "spread": "0.24 eV (36%)"}, "vibrations": "estimated", "desorption": {"log10_prefactor_per_second_at_250_C": 17.7, "log10_rate_constant_per_second": {"r²SCAN+rVV10": [11.1, 12.4, "at once"], "rev-vdW-DF2": [11.0, 12.3, "at once"], "optB88-vdW": [8.3, 10.1, 11.3], "spread": [2.8, 2.3, null]}}}, "fastest_reaction_by_r²SCAN+rVV10_at_250_C": {"equation": "Hf(NO₃)₄ → HfN₄O₁₂*, with its ring open, where the product has changes beyond this equation (1 NO₂ parted from the Hf)", "doubts": ["Its way in between the inhibitors wasn't followed all the way from the gas, and may have a higher point.", "Some of these results are doubtful; see the notes after them."], "sort": "scission of its N–O bond", "lengths_at_its_top_Å": {"N–O, parting": 2.03}, "reaction_energy_eV": {"r²SCAN+rVV10": 0.49, "rev-vdW-DF2": 0.54, "optB88-vdW": 0.02, "spread": "0.52 eV (106%)"}, "vibrations": "estimated", "log10_prefactor_per_second_at_250_C": 11.5, "notes_on_the_results": {"doubts": ["Its saddle wasn't followed down to the reactants and the products.", "Its product has a HfN₃O₁₀ with no bond to the face or the layer. Whether that would stay wasn't calculated.", "The search drew one of the face's own Cu atoms 3.9 Å up, and the energies include that. No barrier to that was calculated.", "The search drew one of the face's own Cu atoms 2.1 Å up in the products, and the energies include that. No barrier to that was calculated."]}}}, "SiO₂": "It wasn't calculated, since this layer isn't shown to stay at any of these temperatures, by any of the methods."}, "precursor_on_a_layer_with_one_molecule_missing": {"Cu(111)": {"note": "These take the layer as given, though r²SCAN+rVV10 doesn't show it to stay at 350 °C.", "cell": "1.48 nm², with 220 atoms in the slab and its layer, 2×2 k-points and a cutoff of 540 eV", "doubts": ["Some of these results are doubtful; see the notes after them."], "whole_molecule": {"held_by": "the charge that it has traded with the surface, with no bond or hydrogen bond, going by distances", "shortest_distances_Å": {"its O to an inhibitor's H": 2.44}, "height_of_its_Hf_above_the_undisturbed_layer's_highest_heavy_atom_Å": 1.5, "bader_charge_of_the_bound_molecule_e": -0.42, "binding_energy_eV": {"r²SCAN+rVV10": -0.98, "rev-vdW-DF2": -0.86, "optB88-vdW": -1.23, "spread": "0.37 eV (38%)"}, "vibrations": "estimated", "desorption": {"log10_prefactor_per_second_at_250_C": 17.7, "log10_rate_constant_per_second": {"r²SCAN+rVV10": [7.4, 9.3, 10.7], "rev-vdW-DF2": [8.7, 10.4, 11.6], "optB88-vdW": [4.3, 6.8, 8.6], "spread": [4.4, 3.6, 3.0]}}}, "notes_on_the_results": {"doubts": ["The bound precursor is partly or wholly an ion, with no bond to the face or the layer. Such ions repel, so this binding holds only for about one to a cell, and doesn't show that they would fill the sites. No hybrid checked that transfer of charge, which semilocal functionals tend to overstate."]}}, "SiO₂": "It wasn't calculated, since this layer isn't shown to stay at any of these temperatures, by any of the methods."}, "comparison": {"about": "These are calculated steps on ideal slabs, and no forecast of whether or where a film grows, even where the methods agree. A rule that we built on such steps called 22 of 50 published cases of selective deposition rightly (44%), where always saying “no selectivity” gets 25. What follows comes from the same states as the rates above. The precursor's uptake is how often an empty site gains it for at least a second. Where the bound molecule stays that long, every collision is assumed to count, less any that a calculated saddle before that state turns back. Otherwise it's the collisions times the chance of its likeliest reaction that leaves its central atom there. It has a range where a product can fall back or carry that atom off, or where the whole molecule, if it ignored its neighbours, would fill most sites but leaves within a second, as the further step that uses that state up takes a second or no time. Where r²SCAN+rVV10 has a by-product leave within that second, its calculated exit is the further step, and gives no range. By our own criterion the inhibitor stays where a lone molecule takes the layer's form within 100 s at 100 Pa, and then can't return to the gas within a second. A form that loses an H to a metal, or an acidic one to a bare metallic nitride's N or a metal's adsorbed O (whose hop to the metal is assumed), stays instead unless it's over 0.2 eV uphill in free energy, with that H adsorbed or gone as H₂ at 0.1 Pa, and always where we lack the H's energy. The layer is then taken to be complete, unless heat removes one of its molecules, or takes one over the top of a scission on a metal (other than a β hydrogen's), within a second, which may only thin it, and the precursor then has no rate. Nor has it where a form that wouldn't last crosses such a top, or loses one of two fragments other than H, sooner than it returns to the gas. Otherwise, where no form stays the surface is taken to be clean, though a few molecules may still break there, and where only another form does, whose layer wasn't calculated, the precursor has no rate. A layer is full by our own cut-off on what a further molecule gains, and a missing molecule's site is as it was before the inhibitor came. Further bonds, cross-links and reactions of a molecule's leftover ligands are left out, and only a few sorts of loss were searched. A form that has given off a by-product is assumed not to return, though on a hydroxylated oxide it might, by taking a neighbouring OH's proton.", "the_inhibitor's_fate": {"Cu(111)": {"r²SCAN+rVV10": ["stays", "stays", "may decompose"], "rev-vdW-DF2": ["stays", "stays", "may decompose"], "optB88-vdW": ["stays", "stays", "thins or decomposes"]}, "SiO₂": {"r²SCAN+rVV10": ["reacts too slowly to stay", "reacts too slowly to stay", "reacts too slowly to stay"], "rev-vdW-DF2": ["reacts too slowly to stay", "reacts too slowly to stay", "reacts too slowly to stay"], "optB88-vdW": ["reacts too slowly to stay", "reacts too slowly to stay", "reacts too slowly to stay"], "HSE06-D3(BJ)": ["reacts too slowly to stay", "reacts too slowly to stay", "reacts too slowly to stay"], "ωB97M-V": ["reacts too slowly to stay", "reacts too slowly to stay", "reacts too slowly to stay"]}}, "log10_of_the_precursor's_uptake_on_Cu(111)_over_that_on_SiO₂": {"without the inhibitor": {"r²SCAN+rVV10": ["0.0 to 1.8", 2.6, 3.2], "rev-vdW-DF2": [4.7, 5.0, 5.2], "optB88-vdW": ["0.0 to 1.5", 2.4, 3.0], "spread": [4.7, 2.6, 2.2]}}, "at_250_C": {"the inhibitor": "By r²SCAN+rVV10, on Cu(111) the inhibitor stays, and on SiO₂ it reacts too slowly to stay. On Cu(111) heat breaks up a better-held molecule of the layer in very roughly 10^2 s (C₄H₉S* → C₄H₉* + S*, +1.4 eV), though its fragments lie so high, where its path ended, that they would nearly always rejoin. What that leaves can differ from the calculated gap.", "without the inhibitor": "By r²SCAN+rVV10, on Cu(111) the precursor is taken up by reacting (Hf(NO₃)₄ → HfN₄O₁₂*, with its ring open), at about 10^4 s⁻¹. On Cu(111) DFT didn't search for a barrier on the way to that path's start, so the rate may be too high. On SiO₂ the precursor is taken up by reacting (O–H* + Hf(NO₃)₄ → O–Hf(NO₃)₃* + HNO₃), at about 10^1 s⁻¹. Its calculated uptake is at least tenfold faster on Cu(111) by all 3 methods. It's over 1 s⁻¹ on both by r²SCAN+rVV10 and optB88-vdW."}}, "run_times": {"about": "Measured hours of all the calculations that this pair draws on, most of which other records share. A card is a GPU.", "programs": ["dft", "dft", "PET-MAD-S 1.6.0", "dft-python", "simple-dftd3 1.7"], "r²SCAN+rVV10": {"core_hours": 1472.82, "card_hours": 0.17}, "rev-vdW-DF2": {"core_hours": 222.31}, "optB88-vdW": {"core_hours": 279.5}, "HSE06-D3(BJ)": {"core_hours": 1.18, "card_hours": 0.12}, "ωB97M-V": {"core_hours": 9.89, "card_hours": 0.24}, "searches, and other runs": {"core_hours": 999.68, "card_hours": 0.27}}}